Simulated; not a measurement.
{"formula": "ZnNiGaO4", "space_group": "C2/c", "property": "effective masses", "method": {"name": "r²SCAN+U without spin–orbit coupling or phonons, as the bare bands' conductivity masses, averaged over each edge's carriers at 300 K", "program": "The DFT code and BoltzTraP2 26.3.1", "known_error": "We have no test on magnets, whose masses depend strongly on the functional and the U."}, "notes": ["A carrier's mass is the harmonic mean over directions.", "The distance to the next band is the least at one k-point, among the states within 0.1 eV of the edge.", "The moments are held in their order, which a real crystal may have lost at 300 K. Another order, even of nearly the same energy, can halve or double a heavy mass.", "These masses can depend strongly on the U, and with the same U two codes differed by a quarter in one of our tests. Real carriers in such a crystal may hop as small polarons, which are left out.", "Coordinates of k are in the reciprocal axes of the conventional cell.", "The remaining notes are on the crystal's structure and ground state.", "In our tests on oxides, the gap in r²SCAN with a U missed measured ones by 0.5 eV on average, and was about as often too wide as too narrow.", "r²SCAN+U can choose the wrong magnetic order, or give one to a crystal that really has none.", "With a U, an order of the d orbitals can distort a crystal far more than it really does."], "caution": "Some of these results are doubtful; see the notes after them.", "values": {"electron_mass_mₑ": 1.1, "electron_masses_by_direction_mₑ": {"at 5° from a": 1.0, "along b": 1.1, "at 5° from the normal to the ab plane": 1.3}, "electron_density_of_states_mass_mₑ": 1.6, "effective_density_of_conduction_states_at_300_K_per_cm3": 5.1e+19, "conduction_bottom_at": "near k = (0.97, 0, −0.26)", "distance_to_the_next_conduction_band_of_its_spin_eV": 1.55, "hole_mass_mₑ": 1.8, "hole_masses_by_direction_mₑ": {"at 9° from the normal to the ab plane": 1.0, "at 9° from a": 2.4, "along b": 3.0}, "hole_density_of_states_mass_mₑ": 2.0, "effective_density_of_valence_states_at_300_K_per_cm3": 6.9e+19, "valence_top_at": "Γ", "distance_to_the_next_valence_band_of_its_spin_eV": 0.82}, "structure": {"cell": {"a": 8.136, "b": 8.109, "c": 5.897, "beta": 133.43}, "sites": [["Zn", "4e", 0, 0.38, 0.25], ["Ni", "4c", 0.25, 0.25, 0], ["Ga", "4a", 0, 0, 0], ["O", "8f", 0.0126, 0.2402, 0.9914], ["O", "8f", 0.2262, 0.0154, 0.9675]], "relaxed_in": "r²SCAN+U (U = 2.4 eV on Ni)", "starting_structure": "a calculated one from the Alexandria database"}, "ground_state": {"method": "r²SCAN+U", "program": "dft", "energy_above_hull_meV_per_atom": 2, "magnetic_order": "antiferromagnetic", "kind_of_order_is_decided_in_this_method": false}, "notes_on_the_results": {"notes": ["The gap of these bands, 0.41 eV, is well under HSE06's, 1.91, but HSE06 can overstate the gaps of such compounds, so either may be the nearer.", "The real crystal may be a metal, without these band edges.", "The remaining notes are on the crystal's structure and ground state.", "The crystal's relaxation began in space group Imma with 14 atoms in the primitive cell, and didn't keep that symmetry.", "The magnetic order is undecided, since the lowest states are too close to rank with confidence.", "The gap depends on the order: in r²SCAN+U and on the same k-points, another state, with a net moment of 1.0 μB per formula unit, has a gap that is 0.14 eV narrower.", "Against the structure on which the magnetic orders were first compared, the lowest one's relaxation strains the crystal by up to 3.0% and shifts atoms by up to 0.07 Å."]}, "run_times": {"this_property": ["r²SCAN+U single point with band energies, 6 runs (14 atoms, 300 k-points, spin-polarised): from 24 s (bands at 1 k-point) to 71 s (bands at 262 k-points) on 16 vCPUs (AMD EPYC), summing to 5.6 min.", "BoltzTraP2, band interpolation and Boltzmann transport (14 atoms, 4 bands, 686 irreducible k-points): 11 s on 4 vCPUs (Intel Xeon).", "Together these used 91 vCPU-minutes."]}}